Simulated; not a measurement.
{"formula": "CrFe2Rh", "space_group": "Pmm2", "property": "Bader charges", "method": {"name": "r²SCAN, with Bader's analysis of the density", "program": "our DFT code", "known_error": "In our tests on over 100 crystals, our DFT code's and VASP's mean charges of an element differed by 0.01 e in the median, and by about 0.3 e at most, in perchlorates, where our DFT code's match a calculation with all the electrons."}, "notes": ["Sites are numbered by element in the order of the structure's list, and are given only where an element's atoms differ by 0.05 e or more.", "A Bader charge is not an oxidation state: in a salt it's usually smaller, and in an alloy it also counts how the atoms share the space.", "Our own script averages the atoms' charges, and gives any maximum of the density on a bond between two like atoms of a non-metal or metalloid to those atoms.", "Electrons between the atoms, as in an electride, count as an atom's unless the density has a maximum there.", "The remaining notes are on the crystal's structure and ground state.", "r²SCAN puts the magnetic metals Cr, Fe and Co too low in energy beside many of their compounds, so one that has been made can seem unstable, most of all where that element is among its competing phases.", "r²SCAN can give a metal moments that are too large, or that the real one lacks, and can choose the wrong order."], "structure": {"cell": {"a": 2.79, "b": 3.395, "c": 5.444}, "sites": [["Cr", "1a", 0, 0, 0], ["Fe", "1a", 0, 0, 0.4868], ["Fe", "1d", 0.5, 0.5, 0.2426], ["Rh", "1d", 0.5, 0.5, 0.7371]], "relaxed_in": "r²SCAN", "starting_structure": "a calculated one from the Alexandria database"}, "values": {"mean_charges_e": {"Cr": 0.69, "Fe": 0.1, "Rh": -0.89}, "charges_of_unlike_sites_e": {"Fe1": 0.28, "Fe2": -0.08}, "mean_basin_volumes_Å3": {"Cr": 10.7, "Fe": 12.0, "Rh": 16.8}}, "ground_state": {"method": "r²SCAN", "program": "our DFT code", "energy_above_hull_meV_per_atom": 167, "magnetic_order": "ferrimagnetic"}, "run_times": {"this_property": ["Our DFT code, r²SCAN single point with Bader charges (4 atoms, 3,978 k-points, spin-polarised): 60 s on 16 vCPUs (Intel Xeon)."]}}